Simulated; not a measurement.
{"formula": "ZrS3", "space_group": "P2_1/m", "property": "the electronic and static permittivities, Born charges and optical vibrations at Γ", "method": {"name": "the dielectric response, starting from the crystal as relaxed in r²SCAN0", "program": "our DFT code", "run_in": "r²SCAN0", "as_run": ["Our DFT code calculated the response to a field and the vibrations at Γ by perturbation theory in r²SCAN0, for the relaxed crystal. The force constants come from a coarser k-mesh than usual, and are corrected by the change that r²SCAN shows between the two."], "by_quantity": ["birefringence: r²SCAN0, of the electrons alone, at long wavelengths; in size", "refractive index: r²SCAN0, of the electrons alone, at long wavelengths"], "in_general": "Perturbation theory gives the electronic permittivity and, except in most magnets, the Born charges. Where it can't take the ground state's functional, another stands in. Harmonic vibrations give the ions' part. Against measurements, r²SCAN's electronic permittivity was typically 5% off (HSE06's 2%), at worst 31% high or 66% low, and the top frequency 3%. Across 120 crystals, r²SCAN's static permittivity was typically 4% off below 20, and 21% above. Our DFT code gives the electrons' response and force constants. A repeat uses VASP. Our own scripts take slopes where runs give only forces or Berry phases, impose symmetry and sum rules, find the modes, and apply Gonze and Lee's formulas.", "caveats": ["Those differ slightly, which adds to the error of any difference between the runs, and can by itself fail a check."]}, "notes": ["Our DFT code calculated the response to a field and the vibrations at Γ by perturbation theory in r²SCAN0, for the relaxed crystal. The force constants come from a coarser k-mesh than usual, and are corrected by the change that r²SCAN shows between the two."], "structure": {"cell": {"a": 5.173, "b": 3.637, "c": 9.237, "beta": 97.57}, "sites": [["Zr", "2e", 0.2147, 0.25, 0.3495], ["S", "2e", 0.024, 0.25, 0.8205], ["S", "2e", 0.6277, 0.25, 0.821], ["S", "2e", 0.7377, 0.25, 0.4476]], "relaxed_in": "r²SCAN0", "starting_structure": "a calculated one from the Materials Project"}, "values": {"electronic_permittivity": 5.9, "static_permittivity": 8.9, "refractive_index": 2.429, "birefringence": 0.518, "lowest_optical_vibration_at_Γ_in_cm⁻¹": 81, "highest_vibration_at_Γ_without_the_longitudinal_shift_in_cm⁻¹": 571, "highest_vibration_at_Γ_with_the_longitudinal_shift_in_cm⁻¹": 571}, "notes_on_the_results": {"notes": ["Electronic permittivity ε∞, with the ions held: 7.01 along b, and from 4.54 to 6.15 in the plane of a and c, with a mean of 5.90. Well below the gap and above the vibrations, the mean gives a refractive index of 2.429, and the birefringence is 0.518. Light that passes straight through the layers has indices of 2.479 and 2.648, which differ by 0.169.", "Born charges in e, as means over directions: Zr +3.60 (principal values +2.14, +2.95 and +5.70), S1 −0.85 (principal values −1.68, −0.80 and −0.08), S2 −0.81 (principal values −1.68, −0.74 and −0.02), S3 −1.93 (principal values −2.34, −2.34 and −1.11).", "Static permittivity, with the ions free and the cell held: 13.5 along b, and from 5.05 to 8.29 in the plane of a and c, with a mean of 8.93. For a field straight across the layers it is 5.05. Of the 3.03 that the ions add to the mean, 2.07 comes from the vibration at 251 cm⁻¹ (kinetic energy 53% S and 47% Zr), 0.37 from that at 300 cm⁻¹ (60% S and 40% Zr) and 0.34 from that at 237 cm⁻¹ (98% S). The polar vibrations' mean frequency, weighted by what each adds and taken over inverse squares, is 257 cm⁻¹.", "Optical vibrations at Γ, without the longitudinal shift, run from 81 to 571 cm⁻¹, and number 21. The lowest one's kinetic energy is 73% S and 27% Zr, and the highest one's 99% S. With the field that a long polar wave brings, the highest frequency in any direction is 571 cm⁻¹."]}, "run_times": {"this_calculation": ["Our DFT code, r²SCAN0 DFPT Γ-point phonons with their ground state (8 atoms, 50 k-points): 24 min on 16 vCPUs (Intel Xeon).", "Our DFT code, r²SCAN DFPT Γ-point phonons with their ground state, 2 runs (8 atoms): 8 s (96 k-points) and 15 s (50 k-points) on 16 vCPUs (AMD EPYC).", "Our DFT code, r²SCAN0 single point (8 atoms, 32 k-points): 6 s on 16 vCPUs (AMD EPYC).", "Our DFT code, r²SCAN0 DFPT permittivity and Born charges with their ground state (8 atoms, 32 k-points): 3.4 min on 16 vCPUs (Intel Xeon).", "Our DFT code, r²SCAN0 DFPT permittivity and Born charges with their ground state (8 atoms, 120 k-points): 40 min on 32 vCPUs (Intel Xeon).", "Our DFT code, r²SCAN DFPT permittivity and Born charges with their ground state (8 atoms, 32 k-points): 37 s on 4 vCPUs (AMD EPYC).", "Our DFT code, r²SCAN DFPT permittivity and Born charges with their ground state (8 atoms, 96 k-points, 96-point k-mesh for the density and further k-points of its own for the field's response): 10 s on 16 vCPUs (AMD EPYC).", "Together these used 29 vCPU-hours."]}}